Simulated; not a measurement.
{"formula": "Rb2NaCoF6", "space_group": "Immm", "property": "electric field gradients and quadrupole couplings", "method": {"name": "r²SCAN+U (U = 2.3 eV on Co)", "program": "dft", "known_error": "In our tests on 74 crystals, none a known magnet or with a U, 83 quadrupole couplings lay typically 10% from the measured ones, but small ones can be far off, and in four salts with nearly degenerate d orbitals Fe's Mössbauer splittings were mostly 1.6 to 3 times too large."}, "notes": ["The gradients are for atoms at rest. Vzz is the tensor's principal value of largest size. A coupling is the size of eQVzz/h, for the isotope's tabulated quadrupole moment Q (Stone, IAEA, INDC(NDS)-0833, 2021). A site's number counts its element's sites in the structure's order.", "The gradients are those of the magnetic state, whose order, uneven filling of the orbitals or slight distortion can give a site a gradient or an asymmetry that the structure's symmetry forbids. Where it makes a site's atoms differ, the largest is given. An NQR line leaves out the hyperfine field of that order, which would split it.", "The remaining notes are on the crystal's structure and ground state.", "In our tests on five chlorides and bromides, the gap in r²SCAN with a U was up to 1.5 eV too narrow. We have tested no fluoride, whose gap may be several eV too narrow.", "r²SCAN+U can choose the wrong magnetic order, or give one to a crystal that really has none.", "With a U, an order of the d orbitals can distort a crystal far more than it really does."], "caution": "The crystal's structure or ground state is in some doubt; see the notes after the results.", "structure": {"cell": {"a": 5.897, "b": 5.955, "c": 8.448}, "sites": [["Rb", "4i", 0, 0, 0.2508], ["Na", "2b", 0, 0.5, 0.5], ["Co", "2d", 0.5, 0, 0.5], ["F", "4j", 0.5, 0, 0.269], ["F", "8n", 0.2262, 0.2697, 0]], "relaxed_in": "r²SCAN+U (U = 2.3 eV on Co)", "starting_structure": "a calculated one from the Materials Project"}, "values": {"sites": {"Rb": {"Vzz_1e21_V_per_m2": -0.59, "asymmetry": 0.66, "isotope": "87Rb", "quadrupole_coupling_size_MHz": 1.92, "highest_NQR_line_MHz": 1.02}, "Na": {"Vzz_1e21_V_per_m2": -0.149, "asymmetry": 0.29, "isotope": "23Na", "quadrupole_coupling_size_MHz": 0.375, "highest_NQR_line_MHz": 0.19}, "Co": {"Vzz_1e21_V_per_m2": 23.6, "asymmetry": 0.09, "Vzz_axis": "along b", "isotope": "59Co", "quadrupole_coupling_size_MHz": 240, "highest_NQR_line_MHz": 51.3}, "F1": {"Vzz_1e21_V_per_m2": 7.65, "asymmetry": 0.32}, "F2": {"Vzz_1e21_V_per_m2": 7.94, "asymmetry": 0.16}}}, "ground_state": {"method": "r²SCAN+U", "program": "dft", "energy_above_hull_meV_per_atom": 0, "magnetic_order": "antiferromagnetic"}, "notes_on_the_results": {"notes": ["By Löwdin's projections, Co's d orbitals hold 6.70 electrons, and dxy + dx²−y² − (dxz + dyz)/2 − dz² is +0.79, with z along the axis of Vzz. These counts move charge from anions to cations, so they compare only between sites with like neighbours, and to about 0.03 electron. A positive imbalance makes Vzz more positive, but uneven p orbitals, which aren't counted, often outweigh it.", "The remaining notes are on the crystal's structure and ground state.", "The crystal's structure is within 0.1 Å of space group Fm-3m.", "The crystal's relaxation began in space group Fm-3m with 10 atoms in the primitive cell, and didn't keep that symmetry.", "The electrons with a U may settle in several states, and this is the lowest that a search found in this cell."]}, "run_times": {"this_property": ["r²SCAN+U single point with electric field gradients (20 atoms, 150 k-points, spin-polarised): 25 s on 16 vCPUs (AMD EPYC).", "r²SCAN+U single point (20 atoms, 150 k-points, spin-polarised): 18 s on 16 vCPUs (AMD EPYC).", "Together these used 11 vCPU-minutes."]}}